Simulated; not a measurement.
{"formula": "Ag3Mn4ZrO12", "space_group": "Im-3", "property": "Bader charges", "method": {"name": "r²SCAN+U (U = 1.7 eV on Mn), with Bader's analysis of the density", "program": "our DFT code", "known_error": "In our tests on over 100 crystals, our DFT code's and VASP's mean charges of an element differed by 0.01 e in the median, and by about 0.3 e at most, in perchlorates, where our DFT code's match a calculation with all the electrons."}, "notes": ["A Bader charge is not an oxidation state: in a salt it's usually smaller, and in an alloy it also counts how the atoms share the space.", "Our own script averages the atoms' charges, and gives any maximum of the density on a bond between two like atoms of a non-metal or metalloid to those atoms.", "Electrons between the atoms, as in an electride, count as an atom's unless the density has a maximum there.", "The remaining notes are on the crystal's structure and ground state.", "r²SCAN+U can choose the wrong magnetic order, or give one to a crystal that really has none."], "caution": "The crystal's structure or ground state is in some doubt; see the notes after the results.", "values": {"mean_charges_e": {"Ag": 0.97, "Mn": 1.94, "Zr": 2.65, "O": -1.11}, "mean_basin_volumes_Å3": {"Ag": 14.5, "Mn": 7.0, "Zr": 10.5, "O": 10.4}}, "structure": {"cell": {"a": 7.444}, "sites": [["Ag", "6b", 0, 0.5, 0.5], ["Mn", "8c", 0.25, 0.25, 0.25], ["Zr", "2a", 0, 0, 0], ["O", "24g", 0, 0.1823, 0.2751]], "relaxed_in": "r²SCAN+U (U = 1.7 eV on Mn)", "starting_structure": "a calculated one from the Open Quantum Materials Database"}, "ground_state": {"method": "r²SCAN+U", "program": "our DFT code", "energy_above_hull_meV_per_atom": 118, "magnetic_order": "ferrimagnetic"}, "notes_on_the_results": {"notes": ["The remaining notes are on the crystal's structure and ground state.", "The crystal comes out as a metal with its U, which suits insulators: a U favours moments, and an order of charges or orbitals that would open a gap can be missed."]}, "run_times": {"this_property": ["Our DFT code, r²SCAN+U single point with Bader charges (20 atoms, 8×8×8 k-mesh, spin-polarised): 47 s on 16 vCPUs (Intel Xeon)."]}}